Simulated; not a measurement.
{"molecule": "InMe2Et", "what": "The cross section and rate for the ionisation of ethyldimethylindium by electrons, with its polarisability, in the gas", "formula": "C4H11In", "ligands": {"Me": "methyl", "Et": "ethyl"}, "about": "Each species is calculated as one molecule in vacuum, in its lowest form found. Molecules are chosen to fill series, and some have never been made.", "series": ["The ions of MMe2Et, in the gas", "The ions of InEtX2, in the gas", "The ions of InMe2X, in the gas", "The ions of InMeₙEt, in the gas", "The ions of InMe₃₋ₙEtₙ, in the gas"], "method": {"structure": "The lowest form found of the neutral, a singlet, from starts that the learned potential OrbMol-v2 proposed. It was relaxed in ωB97X-D3(BJ), in PySCF.", "cross_section": "The binary-encounter-Bethe (BEB) model of Kim and Rudd (Phys. Rev. A 50, 3954), a formula with no fitted constant, on the binding and kinetic energies of Hartree–Fock orbitals from PySCF 2.15.1. Those are in def2-TZVP. The level with the largest share (100%) of the orbital that ωB97X-D3(BJ)'s ion lacks is moved to ωB97M-V's vertical ionisation energy, as is any that lies above that, and the others keep Hartree–Fock's energies, which are often too deep. The rates depend strongly on those levels, so they're rougher than the peak. It's the total over all the ions that a collision gives, but leaves out excitation followed by autoionisation. Orbitals of like energies are listed together. Atoms beyond Ne have that basis uncontracted, and SBKJC core potentials, after Huo and Kim (Chem. Phys. Lett. 319, 576). Ionisation from those cores is left out.", "on_G₀W₀'s_levels": "The same sum, on ωB97X-D3(BJ)'s orbitals in that basis, with their binding energies from PySCF's G₀W₀ (density-fitted, by analytic continuation), and with no level moved. Each estimates a band of the photoelectron spectrum, without spin–orbit coupling, though beyond about 20 eV a real band often breaks up into satellites. Levels that DFT puts deeper than 40 eV only keep DFT's energies, and are marked so. A level's make-up is Löwdin's, in the free atoms' orbitals.", "dipole_and_polarisability": "ωB97M-V without its VV10 term, in PySCF, with all electrons in x2c-TZVPPall and diffuse functions. The polarisability is the electronic part alone, from the dipole in small static fields."}, "checks_against_measurements": ["On 13 measured peak cross sections of main-group molecules (etchants, CO2 and halides of Si, Ga, Ge and Sn), BEB on Hartree–Fock's levels is off by a mean of 1.54 Å² (20.6%), and it misses the limits that were set beforehand (20% in values, 50% in their differences, and 85% of those with the right sign). Its mean signed error is -9.8%, and its largest is 3.71 Å². Its differences between related molecules are 38% off, and 10 of the 11 that are clearly not zero have the right sign. On those 13, BEB on G₀W₀'s levels is off by 22.7%, and misses the limits too. On 7 more (alcohols, oxides of nitrogen and C2H2), which are too few to judge, the two are off by 12.5% and 20.6%, or 16.1% and 19.5% with a rough value for SiMe4.", "The rates, and the cross sections away from the peak, aren't checked.", "On 240 measured photoelectron bands up to 20 eV, of 50 small closed-shell molecules with no metal (matched in order), G₀W₀ is off by a mean of 0.24 eV (1.6%) and at most 1.0 eV, which passes the limit of 3% that was set beforehand. On 58 measured first bands of closed shells, many with heavy atoms, G₀W₀ is off by a mean of 0.15 eV (1.3%) and at most 0.5 eV, which passes the limit of 3% that was set beforehand. Radicals' aren't checked.", "On 16 measured polarisabilities (of hydrides, halides, three metallocenes and OsO4), ωB97M-V is off by a mean of 0.31 Å³ (3.6%), which passes the limit of 6% that was set beforehand, as do its trends. It had no case like this one, so this counts as unchecked."], "vertical_ionisation_energy_eV": {"ωB97M-V": 8.65, "PBE0-D3(BJ)": 8.41, "r²SCAN-D4": 8.24, "B2GP-PLYP-D3(BJ)": 8.55, "CCSD(T)": 8.69}, "Hartree–Fock_orbitals_[binding_eV,kinetic_eV,electrons]": [[9.3, 32.7, 2, "moved to the ionisation energy"], [9.7, 31.7, 2], [13.0, 26.7, 4], [13.7, 31.0, 2], [14.4, 25.5, 8], [15.4, 24.4, 2], [15.9, 24.0, 2], [22.0, 35.4, 2], [24.3, 41.1, 4], [26.6, 76.9, 2], [27.2, 118.4, 6], [27.4, 107.5, 2], [27.7, 81.5, 2], [96.5, 89.6, 6], [143.8, 59.7, 2], [304.8, 436.0, 8]], "BEB_cross_section_Å²": {"10 eV": 0.295, "12 eV": 0.96, "15 eV": 2.37, "20 eV": 6.02, "30 eV": 11.0, "50 eV": 15.2, "70 eV": 16.0, "100 eV": 15.6, "200 eV": 12.4, "500 eV": 7.4, "1000 eV": 4.52}, "its_peak": {"eV": 74, "Å²": 16.0}, "BEB_rate_coefficient_for_Maxwellian_electrons_m³_per_s": {"kT = 2 eV": {"value": 5.1e-16, "with_the_methods'_highest_and_lowest_ionisation_energies": [5e-16, 6e-16]}, "kT = 3 eV": {"value": 3.6e-15, "with_the_methods'_highest_and_lowest_ionisation_energies": [3.6e-15, 4e-15]}, "kT = 5 eV": {"value": 2.2e-14, "with_the_methods'_highest_and_lowest_ionisation_energies": [2.2e-14, 2.3e-14]}, "kT = 10 eV": {"value": 1.1e-13, "with_the_methods'_highest_and_lowest_ionisation_energies": [1.1e-13, 1.2e-13]}}, "on_G₀W₀'s_levels": {"G₀W₀_levels_[binding_eV,kinetic_eV,electrons,make-up]": [[8.8, 33.9, 2, "72% C 2p"], [9.2, 33.0, 2, "77% C 2p"], [12.4, 28.6, 4, "56% C 2p, 36% H 1s"], [12.8, 30.0, 2, "71% C 2p"], [13.6, 26.1, 8, "58% C 2p, 37% H 1s"], [14.5, 24.6, 2, "65% C 2p, 24% H 1s"], [14.9, 24.5, 2, "64% C 2p, 31% H 1s"], [19.7, 37.1, 2, "37% C 2s, 36% H 1s"], [21.4, 45.8, 4, "44% C 2s, 35% H 1s"], [23.2, 93.1, 2, "67% In 4d"], [23.7, 120.7, 4, "99% In 4d"], [23.8, 104.8, 4, "84% In 4d"], [24.0, 61.2, 2, "42% C 2s, 33% In 4d"], [84.4, 89.9, 6, "100% In 4p", "DFT's"], [127.5, 60.5, 2, "98% In 4s", "DFT's"], [278.9, 435.6, 8, "99% C 1s", "DFT's"]], "BEB_cross_section_Å²": {"10 eV": 0.327, "12 eV": 1.0, "15 eV": 2.91, "20 eV": 6.93, "30 eV": 12.5, "50 eV": 16.9, "70 eV": 17.7, "100 eV": 17.1, "200 eV": 13.6, "500 eV": 8.06, "1000 eV": 4.92}, "its_peak": {"eV": 72, "Å²": 17.7}, "BEB_rate_coefficient_for_Maxwellian_electrons_m³_per_s": {"kT = 2 eV": 5.7e-16, "kT = 3 eV": 4.2e-15, "kT = 5 eV": 2.6e-14, "kT = 10 eV": 1.3e-13}, "agreement": "Its first level, at 8.81 eV, is 2% above ωB97M-V's vertical ionisation energy without its spin–orbit shift. Its peak is 10% above that on Hartree–Fock's levels, and its rate at kT = 3 eV is 15% above theirs."}, "in_ωB97M-V": {"dipole_moment_D": 0.16, "mean_polarisability_Å³": 13.4}, "atoms_in_ωB97X-D3(BJ)_Å": "In 0.000 0.000 0.000; C -1.090 0.012 1.856; H -2.054 -0.509 1.727; H -0.540 -0.489 2.667; H -1.319 1.043 2.171; C -0.686 1.212 -1.643; H -0.898 2.242 -1.314; H -1.627 0.802 -2.047; H 0.047 1.249 -2.463; C 2.406 -1.091 -1.646; C 1.758 -1.225 -0.265; H 2.721 -0.054 -1.849; H 3.300 -1.729 -1.757; H 1.707 -1.369 -2.453; H 2.477 -0.966 0.532; H 1.474 -2.273 -0.066", "run_times": ["ωB97X-D3(BJ) relaxations of a neutral species, with its vibrations, and its single points in four functionals and with spin–orbit coupling, and its ions at that structure, its Hartree–Fock orbitals and its dipole in small fields, in PySCF (16 atoms): 368 s on 8 vCPUs (Intel Xeon).", "ωB97X-D3(BJ) single points of a neutral and its cation, with the neutral's Hartree–Fock orbitals and G0W0 levels, in PySCF (16 atoms): 42 s on 4 vCPUs (AMD EPYC)."]}